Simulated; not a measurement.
{"formula": "InTe", "space_group": "I4/mcm", "property": "Raman spectrum", "method": {"name": "harmonic modes at Γ, from force constants by displacements in r²SCAN+rVV10", "program": "The DFT code, with our own scripts for the modes and their symmetries", "known_error": "In our tests on 8 metals, half of 23 measured Raman lines were met within 2.1%, but three were 13 to 15% off; none of those crystals had an imaginary mode at Γ."}, "notes": ["Only a few kinds of bond are examined in naming a mode's motion, so it may also stretch others.", "The lines' areas aren't calculated.", "The k-points can move a metal's low modes far: in our tests a denser mesh raised one by half in one metal, and made a large imaginary one real in another.", "The values leave out spin–orbit coupling.", "The remaining notes are on the crystal's structure and ground state.", "A real form can lie above another if it is made at high pressure or temperature. DFT can also misrank two forms, as r²SCAN puts rutile above anatase, and hcp Co above bcc."], "caution": "Some of these results are doubtful; see the notes after them.", "values": {"lines_allowed_by_symmetry": 7, "strongest_line_cm-1": null, "strongest_line_percent_of_area": null, "strongest_line_efficiency_1e-9_per_cm_per_sr": null, "total_efficiency_1e-9_per_cm_per_sr": null, "lines": [{"frequency_cm-1": 15, "symmetry": "Eg", "kinetic_energy_and_motion": "In 96%"}, {"frequency_cm-1": 49, "symmetry": "Eg", "kinetic_energy_and_motion": "In 53%, Te 47%"}, {"frequency_cm-1": 71, "symmetry": "B1g", "kinetic_energy_and_motion": "Te 100%"}, {"frequency_cm-1": 89, "symmetry": "B2g", "kinetic_energy_and_motion": "Te 60%, In 40%"}, {"frequency_cm-1": 128, "symmetry": "A1g", "kinetic_energy_and_motion": "Te 100%; stretches In–Te"}, {"frequency_cm-1": 139, "symmetry": "Eg", "kinetic_energy_and_motion": "In 51%, Te 49%; stretches In–Te"}, {"frequency_cm-1": 189, "symmetry": "B2g", "kinetic_energy_and_motion": "In 60%, Te 40%; stretches In–Te"}], "optical_modes_by_where_symmetry_allows_them": {"Raman": "A1g + B1g + 2B2g + 3Eg", "infrared": "2A2u + 3Eu", "neither Raman nor infrared": "2A2g + B1u"}}, "structure": {"cell": {"a": 8.464, "c": 7.159}, "sites": [["In", "4a", 0, 0, 0.25], ["In", "4b", 0, 0.5, 0.25], ["Te", "8h", 0.1827, 0.6827, 0]], "relaxed_in": "r²SCAN+rVV10", "starting_structure": "a calculated one from the Materials Project"}, "ground_state": {"method": "r²SCAN+rVV10", "program": "dft", "energy_above_hull_meV_per_atom": 67, "magnetic_order": "none"}, "notes_on_the_results": {"notes": ["In r²SCAN+rVV10 the crystal has no gap, so any laser would be in resonance.", "An imaginary frequency means that in r²SCAN+rVV10 the crystal would distort along that vibration. Moving the atoms along the vibration at 33i cm⁻¹ would lower the space group to I4/m.", "An imaginary mode, A2g at 33i cm⁻¹, isn't Raman-active, and so isn't among the lines.", "Its harmonic spectrum, by frozen waves, has a mode of 31i cm⁻¹ at Γ, so the crystal may distort at 0 K, and all of this is for the undistorted structure.", "The remaining notes are on the crystal's structure and ground state.", "The crystal lies 67 meV per atom above another structure of this formula, one built by analogy with a form of InSe, in space group R3m.", "The ground state's bands, in r²SCAN+rVV10, touch or overlap only slightly, and that functional can close a real gap."]}, "run_times": {"this_property": ["r²SCAN+rVV10 finite-difference Γ-point phonons with their ground state (8 atoms, 7×7×7 k-mesh): 2.7 min on 16 vCPUs (AMD EPYC)."]}}